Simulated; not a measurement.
{"formula": "GdIr2", "space_group": "Fd-3m", "property": "relaxed structure and ground state", "method": {"name": "BEEF-vdW", "program": "VASP 6.6.1", "in_general": "The crystal is relaxed with density functional theory in VASP, a plane-wave PAW code, using BEEF-vdW, a nonlocal van der Waals functional that was trained on molecules, solids and surfaces, with spin. DFT starts from a learned potential's guess (PET-MAD or PET-OMat) where that lies near the starting structure, and from the starting structure too where the guess goes far. A few collinear magnetic orders are tried wherever a moment survives, and the relaxation keeps the starting symmetry unless such an order lowers it. All this is at 0 K, for perfectly ordered crystals, without zero-point energy, spin–orbit coupling or a Hubbard U. VASP gives the energies, forces and stresses, and our own optimiser moves the atoms and the cell, with the stress corrected for the finite cutoff."}, "caution": "Some of these results are doubtful; see the notes after them.", "structure": {"origin_choice": 2, "cell": {"a": 7.642}, "sites": [["Gd", "8a", 0.125, 0.125, 0.125], ["Ir", "16d", 0.5, 0.5, 0.5]], "relaxed_in": "BEEF-vdW", "starting_structure": "a measured one from the Crystallography Open Database", "before_relaxation": {"space_group": "Fd-3m", "origin_choice": 2, "cell": {"a": 7.55}, "sites": [["Gd", "8a", 0.125, 0.125, 0.125], ["Ir", "16d", 0.5, 0.5, 0.5]]}}, "values": {"volume_Å3_per_atom": 18.6, "density_g_per_cm3": 16.12, "formation_energy_eV_per_atom": -0.782, "band_gap_eV": 0.0, "magnetic_order": "ferromagnetic", "net_spin_moment_μB_per_formula_unit": 7.02, "largest_atomic_spin_moment_μB": 6.98}, "measured": ["Measured at an unlisted temperature: a = 7.550 Å (Compton and Matthias, Acta Crystallographica 12, 651, 1959; COD 2310173). The relaxed volume is 3.7% larger."], "notes_on_the_results": {"notes": ["Relaxed GdIr₂: space group Fd-3m, 6 atoms in the primitive cell, 18.60 Å³ per atom, 16.12 g/cm³", "Neighbours: Gd has 12 Ir at 3.17 Å and 4 Gd at 3.31 Å. Ir has 6 Ir at 2.70 Å and 6 Gd at 3.17 Å [icosahedron].", "Formation energy: −0.782 eV per atom, from hcp Gd (space group P6_3/mmc, antiferromagnetic in BEEF-vdW, unlike the real metal) and fcc Ir (space group Fm-3m).", "Magnetism: undecided, since the lowest states are too close to rank with confidence. One has opposed spins and no net moment, and the results here are for another, which is ferromagnetic, with a net moment of 7.02 μB per formula unit (μ₀M = 1.466 T). The moments within atomic spheres, whose radii are about 0.4 of each atom's shortest bond and so grow with it, are Gd 6.98, Ir −0.04 μB.", "This is the lowest state found from five collinear starts. On the structure relaxed from parallel spins, rougher runs with fewer k-points give the states these energies in meV per Gd, by the share of Gd–Gd pairs that are opposed: parallel, 0; 3/4 at 3.31 Å, +5.4; half at 3.31 Å, +6.3; 1/4 at 3.31 Å, +7.1; all at 3.31 Å, +8.7. With the full k-points, and relaxed only where that promised a gain, the best other state lies 5.4 meV per Gd higher.", "Band gap (BEEF-vdW): none, so it is a metal. The density of states at the Fermi level, averaged over about 0.1 eV, is 0.51 per eV per atom. Its spin polarisation is 3%, in favour of the majority spin."]}, "run_times": {"this_calculation": ["VASP, BEEF-vdW single point, 9 runs (spin-polarised): from 51 s (6 atoms, 4×4×4 k-mesh, light settings) to 18 min (12 atoms, 256 k-points) on 16 vCPUs, summing to 50 min.", "The learned potential PET-OMat, finite-difference Hessian to precondition DFT's relaxation (6 atoms): 9 s on 4 vCPUs (AMD EPYC).", "VASP, BEEF-vdW relaxation (6 atoms, 6×6×6 k-mesh, spin-polarised, 3 steps): 2.8 min on 16 vCPUs (AMD EPYC).", "VASP, BEEF-vdW single point with band energies (6 atoms, 8×8×8 k-mesh, bands at 45 k-points, spin-polarised): 3.8 min on 16 vCPUs (AMD EPYC).", "Together these used 15 vCPU-hours."]}}